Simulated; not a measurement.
{"formula": "La5MgZn4", "space_group": "P4/mmm", "property": "electric field gradients and quadrupole couplings", "method": {"name": "r²SCAN", "program": "dft", "known_error": "In our tests on 74 crystals, 83 quadrupole couplings of various elements lay typically 10% from the measured ones, and within 25% four times in five, though small ones can be far off."}, "notes": ["The gradients are for atoms at rest. Vzz is the tensor's principal value of largest size. A coupling is the size of eQVzz/h, for the isotope's tabulated quadrupole moment Q (Stone, IAEA, INDC(NDS)-0833, 2021). A site's number counts its element's sites in the structure's order."], "caution": "Some of these results are doubtful; see the notes after them.", "structure": {"cell": {"a": 3.779, "c": 19.188}, "sites": [["La", "1a", 0, 0, 0], ["La", "2g", 0, 0, 0.1944], ["La", "2g", 0, 0, 0.3837], ["Mg", "1d", 0.5, 0.5, 0.5], ["Zn", "2h", 0.5, 0.5, 0.0972], ["Zn", "2h", 0.5, 0.5, 0.2925]], "relaxed_in": "r²SCAN", "starting_structure": "a calculated one from the Alexandria database"}, "values": {"sites": {"La1": {"Vzz_1e21_V_per_m2": 1.2, "asymmetry": 0.0, "Vzz_axis": "along c", "isotope": "139La", "quadrupole_coupling_size_MHz": 6.0, "highest_NQR_line_MHz": 1.28}, "La2": {"Vzz_1e21_V_per_m2": 2.89, "asymmetry": 0.0, "Vzz_axis": "along c (towards a neighbouring La)", "isotope": "139La", "quadrupole_coupling_size_MHz": 14.4, "highest_NQR_line_MHz": 3.08}, "La3": {"Vzz_1e21_V_per_m2": -2.46, "asymmetry": 0.0, "Vzz_axis": "along c", "isotope": "139La", "quadrupole_coupling_size_MHz": 12.3, "highest_NQR_line_MHz": 2.63}, "Mg": {"Vzz_1e21_V_per_m2": 0.24, "asymmetry": 0.0, "isotope": "25Mg", "quadrupole_coupling_size_MHz": 1.16, "highest_NQR_line_MHz": 0.347}, "Zn1": {"Vzz_1e21_V_per_m2": 0.14, "asymmetry": 0.0, "isotope": "67Zn", "quadrupole_coupling_size_MHz": 0.424, "highest_NQR_line_MHz": 0.127}, "Zn2": {"Vzz_1e21_V_per_m2": -0.03}}}, "ground_state": {"method": "r²SCAN", "program": "dft", "energy_above_hull_meV_per_atom": 0, "magnetic_order": "none"}, "notes_on_the_results": {"notes": ["At Mg, Zn1 and Zn2, a coarser mesh of k-points may change the gradient by up to a quarter, or by 0.04 × 10²¹ V/m² where it is small.", "At Zn2 the asymmetry comes out as 0.00, and 67Zn's coupling and highest NQR line as 0.075 and 0.022 MHz. Only Vzz is given as a value, and it shows only that the gradient is near zero, since in a metal so small a one may be mostly the k-mesh's noise."]}, "run_times": {"this_property": ["r²SCAN single point with electric field gradients, 2 runs (10 atoms): 13 s (676 k-points) and 23 s (1,350 k-points) on 16 vCPUs (AMD EPYC)."]}}